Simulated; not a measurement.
{"subject": "Segregation of Si in place of Cu to the coincidence interface of Al-terminated θ-CuAl2(001) with N-terminated WC-type TaN(0001)", "series": ["Guests in place of Cu at the coincidence interface of Al-terminated θ-CuAl2(001) with N-terminated WC-type TaN(0001), in which the guest changes", "Si in place of Cu at the interfaces of CuAl2 (θ phase), in which the other material or the faces that meet changes"], "method": "Plane-wave PAW r²SCAN, at a cutoff of 510 eV, with no spin–orbit coupling, zero-point energy or entropy. The periodic cell has 210 sites and one guest for every 1.08 nm² of the interface, 8.5 Å from its images. Its size is fixed, and its second interface, whose atoms are held, is 13.8 Å away across the CuAl2. The learned potential PET-MAD proposed forms at the interface from 42 starts. r²SCAN relaxed 8 of those forms, mostly the likeliest to be lowest. The perfect crystal, in a cell of 96 sites, was searched likewise. Throughout, the perfect crystal included, the guest replaces one Cu atom. It may prefer another sort of site, which isn't compared here. A guest beside a vacancy wasn't tried, and a large one may lie lower there. Nor was it tried on the sites of the TaN or inside that, where it may lie lower. Relaxations ran to 0.015 eV/Å, looser than the program's default, on 4 k-points with a Gaussian smearing of 0.25 eV. Each energy is a single point on 24 k-points, at a smearing of 0.15 eV, with a search for lower electronic states, extrapolated to no smearing. In those the program solves a few k-points and interpolates to the rest, which isn't its default, and the search's trials take a coarser mesh. The other cells' meshes are about as dense. The other methods are such single points on r²SCAN's lowest structures, scaled to their own volume of CuAl2: PBEsol (480 eV, lengths × 1.0011) and RPBE (480 eV, lengths × 1.0199). Neighbours are an element's atoms up to 1.25 times as far as its nearest. A Bader charge is left out where the program warned that the basins are ill-defined. A segregation energy is a form's energy less that of the guest's lowest form in the perfect crystal, so a negative one means that the interface binds it. Whether the guest would dissolve or precipitate isn't tested.", "known_errors": "In our tests on 6 cases at interfaces, twice the area moved the lowest segregation energy by 0.04 eV on average (8% of the mean size, and at most 0.11 eV), and the change in the work of separation by 0.07 eV on average (8% of the mean size, and at most 0.18 eV). Harder searches on other potentials found a form over 0.05 eV lower, in the bulk or at the interface, in none of 20 random cases, and on the faces in 4 of 20. None of those tests had a compound wire or SiO2. ", "lab_check": "Too few measurements could be compared to pass or fail our segregation energies at interfaces. Against the only one, a loosely measured enthalpy at Al's interface with Al₂O₃, r²SCAN bound the guest too weakly, by 57% of the measured size.", "clean_interface": {"method": "r²SCAN", "surface_cells_of_wire_and_partner": [3, 15], "angle_between_their_shortest_lattice_vectors_deg": 15.0, "wire_strain_percent": 0, "partner_principal_strains_percent": [0.1, -3.7], "wire_thickness_A": 13.8, "partner_thickness_A": 9.8, "wire_atoms_in_a_full_layer": 18, "wire_atoms_added_at_the_interface": 15, "wires_outer_layers": [{"atoms": 14, "spacing_from_the_partners_first_layer_A": 1.09}], "pairs_across_the_interface": {"Al-N": {"shortest_A": 1.87, "within_2.3_A": {"pairs_per_nm2": 38.9, "mean_A": 1.99}}, "Al-Ta": {"shortest_A": 2.94, "within_3.49_A": {"pairs_per_nm2": 38.9, "mean_A": 3.05}}, "Cu-N": {"shortest_A": 3.08}}, "work_of_separation_J_m2": 5.45, "parted_face": "The faces keep the interface's own arrangement or number of atoms, so they aren't both perfect.", "work_of_parting_one_layer_within_the_wire_J_m2": 2.54, "found_by": "learned potentials' searches over translations and the number of the wire's formula units, with the lowest forms relaxed in r²SCAN. The orientation and termination were chosen, and the interface was kept sharp.", "antisites": "The clean interface already has Cu on or near sites of the crystal's Al (2.6 to 3.2 Å from the plane) and Al on a site of the crystal's Cu (3.6 Å from the plane). Sites here are named by their atoms in the clean cell. So a guest or vacancy in such an atom's place is really on the other sublattice, and its binding includes that antisite's removal, while the other element in its place restores the crystal's order."}, "in_the_perfect_crystal": [{"form": "in place of Cu", "r²SCAN": {"site_without_the_guest": {"neighbours": "2 Cu at a mean 2.40 Å and 8 Al at a mean 2.56 Å", "Voronoi_volume_A3": 12.1}, "guest_to_neighbours_A": {"Cu": [2.35, 2.36], "Al": [2.64, 2.64, 2.64, 2.64, 2.64, 2.64, 2.64, 2.64]}, "guest_Voronoi_volume_A3": 13.0, "largest_move_of_the_host_A": 0.09, "guest_Bader_charge_e": -2.14}}], "at_the_interface": [{"form": "in place of Cu, 2.5 Å from the plane", "such_places_per_nm2": 0.93, "r²SCAN": {"site_without_the_guest": {"neighbours": "4 Cu at a mean 2.64 Å and 6 Al at a mean 2.58 Å", "Voronoi_volume_A3": 13.6}, "guest_to_neighbours_A": {"Cu": [2.36, 2.56, 2.56, 2.6], "Al": [2.54, 2.59, 2.64, 2.72, 2.77, 3.12]}, "guest_Voronoi_volume_A3": 14.1, "largest_move_of_the_host_A": 0.22, "segregation_energy_eV": -0.6}}, {"form": "in place of Cu, 2.5 Å from the plane", "such_places_per_nm2": 0.93, "r²SCAN": {"site_without_the_guest": {"neighbours": "7 Al at a mean 2.57 Å and 3 Cu at a mean 2.66 Å", "Voronoi_volume_A3": 13.5}, "guest_to_neighbours_A": {"Cu": [2.45, 2.53, 2.82], "Al": [2.56, 2.59, 2.69, 2.69, 2.73, 2.73, 2.76]}, "guest_Voronoi_volume_A3": 14.4, "largest_move_of_the_host_A": 0.16, "guest_Bader_charge_e": -1.7, "segregation_energy_eV": -0.5}}, {"form": "in place of Cu, 2.6 Å from the plane", "such_places_per_nm2": 0.93, "r²SCAN": {"site_without_the_guest": {"neighbours": "2 Cu at a mean 2.56 Å and 9 Al at a mean 2.75 Å", "Voronoi_volume_A3": 14.2}, "guest_to_neighbours_A": {"Cu": [2.34, 2.64], "Al": [2.55, 2.62, 2.68, 2.73, 2.73, 2.86, 2.96, 3.09, 3.14]}, "guest_Voronoi_volume_A3": 14.8, "largest_move_of_the_host_A": 0.15, "guest_Bader_charge_e": -1.67, "segregation_energy_eV": -0.45}}, {"form": "in place of Cu, 2.6 Å from the plane", "such_places_per_nm2": 0.93, "r²SCAN": {"site_without_the_guest": {"neighbours": "5 Al at a mean 2.56 Å, 4 Cu at a mean 2.56 Å and 3 N at a mean 3.68 Å", "Voronoi_volume_A3": 13.7}, "guest_to_neighbours_A": {"Cu": [2.4, 2.42, 2.56, 2.58], "Al": [2.41, 2.52, 2.68, 2.73, 2.91], "N": [3.26, 3.85, 3.98]}, "guest_Voronoi_volume_A3": 14.0, "largest_move_of_the_host_A": 0.19, "guest_Bader_charge_e": -1.3, "segregation_energy_eV": -0.44}}, {"form": "in place of Cu, 2.5 Å from the plane", "such_places_per_nm2": 0.93, "r²SCAN": {"site_without_the_guest": {"neighbours": "6 Al at a mean 2.50 Å and 3 Cu at a mean 2.72 Å", "Voronoi_volume_A3": 13.5}, "guest_to_neighbours_A": {"Al": [2.46, 2.48, 2.58, 2.64, 2.66, 2.84], "Cu": [2.49, 2.51, 2.72], "N": [3.39, 3.52, 3.68]}, "guest_Voronoi_volume_A3": 14.3, "largest_move_of_the_host_A": 0.2, "guest_Bader_charge_e": -1.98, "segregation_energy_eV": -0.43}}, {"form": "in place of Cu, 3.2 Å from the plane (the roomiest site)", "such_places_per_nm2": 0.93, "r²SCAN": {"site_without_the_guest": {"neighbours": "7 Al at a mean 2.63 Å and 2 Cu at a mean 2.51 Å", "Voronoi_volume_A3": 15.8}, "guest_to_neighbours_A": {"Cu": [2.39, 2.51], "Al": [2.51, 2.6, 2.71, 2.75, 2.76, 2.77, 2.85]}, "guest_Voronoi_volume_A3": 16.5, "largest_move_of_the_host_A": 0.12, "guest_Bader_charge_e": -1.53, "segregation_energy_eV": -0.21}}, {"form": "in place of Cu, 2.5 Å from the plane (the tightest site)", "such_places_per_nm2": 0.93, "r²SCAN": {"site_without_the_guest": {"neighbours": "6 Al at a mean 2.54 Å, 3 Cu at a mean 2.50 Å and 1 N at a mean 3.08 Å", "Voronoi_volume_A3": 12.8}, "guest_to_neighbours_A": {"Cu": [2.37, 2.42, 2.47], "Al": [2.45, 2.55, 2.58, 2.59, 2.93, 2.99], "N": [3.24, 4.0]}, "guest_Voronoi_volume_A3": 13.7, "largest_move_of_the_host_A": 0.27, "guest_Bader_charge_e": -1.62, "segregation_energy_eV": -0.14}}], "lowest_form": {"segregation_energy_eV": {"r²SCAN": -0.6, "PBEsol": -0.55, "RPBE": -0.42}, "agreement": "The methods agree on the sign. In r²SCAN, PBEsol and RPBE the interface binds the guest. They span 0.18 eV, or 30% of the largest."}, "cohesion": {"method": "The cell is parted between its two materials by 13 Å of vacuum, with a dipole correction, and relaxed. The change in the work of separation is the guest's energy on the faces less that in its lowest form at the interface (Rice and Wang's measure), so a positive one strengthens it and a negative one embrittles it. This is ideal brittle parting, with no plasticity, and it matters only as far as the guest gathers there. r²SCAN relaxed 4 of the potential's forms on the faces. The two materials stay joined at the cell's second interface.", "lab_check": "This sort missed its lab check, of the sign of a guest's effect on adhesion. With the guest in the lowest form that counted on either face, r²SCAN (in some cases r²SCAN+rVV10) had the right sign in 12 of 13 cases where it lowers a measured adhesion, and in 6 of 11 where it raises one (3 of 11 before we found values on oxides' faces unsound, and stopped counting them). With the guest kept on the wire's face those were 9 of 13 and 9 of 11. Most of the measurements are loose, and a bare face can be far more reactive than a real one.", "doubts": ["Some of these results are doubtful; see the notes after them."], "with_the_guest_on_the_face_of_the_wire": {"form": "0.2 Å beneath the outermost plane of the face of CuAl2, with one Cu site left empty 2.9 Å away", "r²SCAN": {"site_without_the_guest": {"neighbours": "6 Al at a mean 2.51 Å and 4 Cu at a mean 2.62 Å", "Voronoi_volume_A3": 12.8}, "guest_off_that_site_A": 2.89, "guest_to_neighbours_A": {"Al": [2.49, 2.5, 2.51, 2.53]}, "largest_move_of_the_host_A": 1.22, "guest_Bader_charge_e": -2.01, "change_in_work_function_eV": 0.04, "segregation_energy_eV": -0.81}, "change_in_work_of_separation_eV_per_guest": {"r²SCAN": -0.21, "PBEsol": -0.04, "RPBE": -0.24}, "at_this_coverage": {"r²SCAN": {"J_m2": -0.03, "percent_of_the_clean_work": -0.6}}, "agreement": "In r²SCAN and RPBE it lowers the work of this parting, which may not be the easiest. In PBEsol the value is within 0.05 eV of zero. They span 0.20 eV, or 83% of the largest."}, "with_the_guest_on_the_face_of_the_other_material": "No form there counted, so there's no value, though that parting may be the easier one.", "notes_on_the_results": {"doubts": ["A form that counts on the faces moves three or more of the host's atoms by over 0.6 Å in this narrow cell, so its energy may depend on the coverage. ", "The clean CuAl2 parts more easily within itself, so this isn't where the joint would break, and its own atoms may also gain by staying on the other face.", "So its faces are metastable, and the value of a guest that disturbs them is unsure by up to about 1.4 eV."]}}, "structure": {"about": "The lowest form at the interface, relaxed in r²SCAN, in Å, from the guest outwards. The interface is normal to z.", "cell": [[6.001, 6.001, 0.0], [-12.001, 6.001, 0.0], [1.585, -1.301, 23.64]], "atoms": "Si 0.00 0.00 0.00; Cu -1.93 0.59 -1.23; Al 1.39 0.41 2.08; Cu 2.44 -0.78 0.05; Cu 1.86 1.76 0.09; Al 0.00 -0.30 -2.58; Cu -0.79 2.48 0.08; Al -0.75 -1.55 2.01; Al 0.57 -2.65 -0.29; Al -1.45 1.17 2.05; Al -2.33 -2.05 -0.22; N 0.93 -1.19 3.10; N 0.16 1.59 3.13; Al 2.04 1.59 -2.41; N -1.80 -0.36 3.14; Al 2.11 -2.37 2.03; Al 0.63 3.18 2.00; Al -1.16 2.73 -2.46; Al 1.02 3.67 -1.07; Al 2.97 -1.29 -2.34; Al -3.23 2.36 -0.14; Al -1.06 -3.20 -2.46; Al -2.96 -1.30 -2.65; Cu -4.22 -0.08 -0.60; Cu -2.04 0.71 -3.71; Cu 0.96 -2.28 -3.62; N 2.97 0.80 3.12; Al 4.29 1.03 -0.39; Al 3.26 -3.18 -0.21; N -1.07 -3.18 3.08; Al 3.29 2.47 2.03; Ta -0.25 0.01 4.58; Al 4.13 -0.39 1.98; N -2.64 2.41 3.12; Al 0.08 -4.33 1.95; Al -2.13 3.92 1.98; Al 0.03 1.66 -4.73; Al 1.94 -0.19 -4.69; Al -4.10 1.63 -2.56; Al -4.29 1.95 2.12; Al -1.06 -1.33 -4.93; Cu 0.96 3.67 -3.59; N 3.74 -1.99 3.09; Ta 2.55 -0.79 4.57; Al 1.92 -4.24 -2.52; Ta 1.74 2.01 4.59; Cu 5.13 -1.39 -0.07; N 1.73 -3.99 3.06; Ta 0.53 -2.78 4.56; Cu 4.02 0.74 -3.54; N -0.63 4.39 3.10; Ta -2.28 -1.96 4.53; Ta -1.05 2.81 4.58; Ta -3.06 0.80 4.54; N -3.88 -2.45 3.15; N -4.72 0.47 3.18; Cu -3.10 4.84 0.03; Al -3.03 4.73 -2.50; Al 4.93 -3.16 1.98; N 0.93 -1.19 6.00; Al -6.01 1.67 -0.16; N 0.13 1.62 6.02; Al 2.93 -5.19 1.92; N -1.87 -0.38 6.00; Al -2.97 2.75 -4.84; Cu -4.95 3.71 -1.27; Al 3.02 2.72 -4.85; Al -4.13 -0.24 -4.79; Al 4.92 -3.22 -2.46; Al 0.05 -4.27 -4.81; Al 5.95 -0.29 -2.45; Cu -2.01 0.79 -6.12; N 5.74 0.03 3.06; Al -6.20 0.03 2.09; Ta 4.54 1.22 4.56; Al -6.09 -0.23 -2.48; Cu 0.94 -2.15 -6.18; Al 2.89 -3.33 -4.97; Ta 3.33 -3.59 4.54; Cu -6.63 -0.86 -0.04; Al -1.07 4.62 -4.77; N 2.95 0.82 6.00; N -1.07 -3.17 5.99; Al 4.85 -1.39 -4.69; Ta -5.04 -1.18 4.54; Ta -3.86 3.63 4.55; N -2.66 2.42 6.00; Cu 0.96 3.55 -6.10; Al 0.26 0.17 -7.12; Ta 5.34 -1.57 4.54; Al 7.18 0.51 -0.29; N 4.51 -4.79 3.06; Cu -5.03 3.73 -3.69; Cu 4.04 0.80 -6.02; Al 6.95 -1.17 1.93; N 3.74 -1.98 5.98; N 1.73 -3.98 5.98; Ta -0.27 0.02 7.47; N -0.66 4.42 6.00; N -3.87 -2.38 6.00; N -4.67 0.42 5.99; Ta -5.88 1.63 4.57; Al -2.99 -1.30 -6.93; Al 3.22 -1.31 -6.83; N 6.55 -2.75 3.05; Al -5.98 1.61 -4.75; Al -1.18 2.89 -7.19; Ta 2.54 -0.78 7.44; Ta 1.74 2.02 7.47; Ta 0.53 -2.78 7.44; Ta -2.26 -1.98 7.46; Ta -1.06 2.82 7.48; Ta -3.06 0.82 7.47; Al -0.98 -3.31 -7.41; Cu -8.14 0.73 -1.26; N 5.74 0.02 5.98; Al 2.40 1.85 -7.82; Ta 7.34 0.42 4.54; Cu -4.96 3.64 -6.07; Al -3.79 1.98 -7.54; Cu -1.86 0.62 -8.58; Ta 4.54 1.22 7.46; Ta 3.34 -3.58 7.43; N 4.53 -4.78 5.99; Cu -8.08 0.74 -3.71; N 0.93 -1.18 8.87; Al 1.73 -3.24 -8.22; N 0.13 1.63 8.91; Ta -7.87 -0.39 4.55; Ta -5.06 -1.18 7.47; N -1.87 -0.37 8.91; N 8.55 -0.78 3.08; Cu 2.09 -0.56 -8.87; Al -5.85 -0.26 -7.02; Ta -3.86 3.61 7.45; Cu -0.16 -1.48 -9.03; Al 6.15 -0.17 -6.82; N 6.54 -2.77 5.99; Ta 5.34 -1.58 7.45; Al 7.97 -0.26 -4.86; Cu 0.70 3.63 -8.64; N 2.95 0.83 8.88; N -1.07 -3.18 8.88; Al -3.15 4.88 -7.59; N -2.66 2.41 8.91; Ta -5.86 1.62 7.45; Cu -2.54 -2.12 -9.04; Cu 4.45 0.35 -8.54; N 3.73 -1.97 8.85; Cu -4.24 -0.21 -8.90; N 1.73 -3.98 8.86; N -0.66 4.43 8.90; N -3.87 -2.37 8.90; N -4.67 0.43 8.91; Cu -7.99 0.56 -6.12; Al -7.05 2.68 -6.94; Al 4.22 -2.15 -9.19; Ta -0.25 0.04 10.38; N 8.54 -0.78 5.98; Ta 7.34 0.42 7.44; Al -1.24 2.58 -10.07; N 5.74 0.02 8.88; Ta 2.52 -0.77 10.30; Ta 1.73 2.00 10.38; Ta 0.55 -2.78 10.34; Cu -5.27 3.92 -8.51; Ta -2.27 -1.97 10.37; Al 0.96 0.49 -10.76; Ta -7.86 -0.39 7.45; Ta -1.04 2.81 10.42; Ta -3.06 0.81 10.44; Cu -3.73 1.83 -10.12; Al -5.99 1.49 -9.12; N 4.53 -4.78 8.87; Al -2.18 -0.20 -10.87; Al 1.74 -2.26 -10.80; N 6.52 -2.76 8.87; Ta 3.32 -3.57 10.28; Ta 4.56 1.20 10.37; Al -1.34 -3.07 -10.88; Cu 7.10 0.46 -8.93; Al 1.71 3.64 -10.87; Ta -3.86 3.60 10.33; Ta -5.06 -1.18 10.39; Ta 5.30 -1.56 10.39; N 0.96 -1.17 11.73; N 0.16 1.64 11.72; N -1.81 -0.41 11.72; Ta -5.89 1.67 10.35; Cu -8.41 1.12 -8.54; Al 5.29 0.08 -10.90; N 2.94 0.78 11.77; N -1.05 -3.18 11.78; N -2.65 2.47 11.73; N 8.54 -0.78 8.87; Al -6.60 -0.81 -10.46; N 3.65 -1.98 11.69; N 1.76 -3.98 11.71; N -3.83 -2.43 11.75; N -4.77 0.45 11.69; Al -3.89 5.26 -10.84; Cu -5.87 3.30 -10.75; Ta 7.37 0.41 10.34; Ta -7.90 -0.37 10.37; N 5.82 0.05 11.77; N -2.23 5.75 -11.70; N 4.47 -4.72 11.71; Al -7.96 1.53 -10.92; N 6.52 -2.71 11.67; N 8.53 -0.86 11.75"}, "run_times": ["relaxations with the learned potential PET-MAD, which propose the guest's sites, 3 runs (96 to 210 atoms): 124 to 906 s each on 16 vCPUs (AMD EPYC, Intel Xeon).", "r²SCAN relaxation, 2 runs (96 atoms): 94 to 141 s each on 8 vCPUs (AMD EPYC, Intel Xeon).", "r²SCAN single point, with a search for lower electronic states, in the DFT code, 2 runs (96 atoms): 359 to 544 s each on 8 vCPUs (AMD EPYC, Intel Xeon).", "PBEsol stresses of the perfect crystal, for its lattice, in the DFT code (6 atoms): 51 s on 16 vCPUs (AMD EPYC).", "PBEsol single point, with a search for lower electronic states, in the DFT code, 2 runs (96 atoms): 186 to 436 s each on 8 vCPUs (Intel Xeon).", "RPBE stresses of the perfect crystal, for its lattice, in the DFT code (6 atoms): 49 s on 16 vCPUs (AMD EPYC).", "RPBE single point, with a search for lower electronic states, in the DFT code, 2 runs (96 atoms): 235 to 282 s each on 8 vCPUs (AMD EPYC, Intel Xeon).", "r²SCAN relaxation, 2 runs (210 atoms): 14 to 26 s each on one H100.", "r²SCAN relaxation, 17 runs (210 atoms): 246 to 1,917 s each on 16 vCPUs (AMD EPYC, AMD EPYC 9755, Intel Xeon, Intel Xeon 6975P-C).", "r²SCAN single point, with a search for lower electronic states, in the DFT code, 4 runs (210 atoms): 59 to 173 s each on one H100.", "r²SCAN single point, with a search for lower electronic states, in the DFT code, 7 runs (210 atoms): 1,324 to 2,246 s each on 16 vCPUs (AMD EPYC, AMD EPYC 9755, Intel Xeon, Intel Xeon 6975P-C).", "PBEsol single point, with a search for lower electronic states, in the DFT code (210 atoms): 655 s on 16 vCPUs (AMD EPYC).", "PBEsol single point, with a search for lower electronic states, in the DFT code, 4 runs (210 atoms): 38 to 68 s each on one H100.", "RPBE single point, with a search for lower electronic states, in the DFT code (210 atoms): 1,607 s on 16 vCPUs (Intel Xeon).", "RPBE single point, with a search for lower electronic states, in the DFT code, 4 runs (210 atoms): 44 to 84 s each on one H100."]}